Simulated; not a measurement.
{"property": "XPS core-level shifts at a defect", "host": "bulk hexagonal BN", "formula": "BN", "space_group": "P6_3/mmc", "defect": "C on a site of B next to an interstitial H", "symbol": "C_B–H_i(0)", "charge": 0, "series": ["Core-level shifts of C in bulk hexagonal BN", "Core-level shifts of the host's atoms around a guest on a site of B next to an interstitial H in bulk hexagonal BN"], "method": "Every value is calculated by DFT, and not measured, in the plane-wave PAW program VASP 6.6.1. The cell has 168 sites, on the measured lattice (Wyckoff, Crystal Structures, volume 1, 1963), with one mean-value k-point, a cutoff of 410 eV and the PAW files B_GW, C, H and N. The start is the lowest state of this charge in an earlier search of many sites, shapes and spins, in r²SCAN and HSE06. Its relaxation is in the meta-GGA r²SCAN, as a closed shell. That state's bonds, charges and core levels are used to choose at most three atoms, within 5.5 Å of the defect. On that structure, r²SCAN, the screened hybrid HSE06 and the GGA PBEsol give each one's binding energy as the difference of two total energies (ΔSCF), without and with a whole core hole. Its electron leaves the cell, the valence electrons relax, and the atoms and the other core electrons are held. The hole has no spin, and there is no spin–orbit coupling. Such an energy holds a constant of the PAW file, so only its shift is given, from a reference in the same supercell. Our own code aligns each cell with the perfect one by its far atoms' core levels, and takes out the potential of a charged defect's images, as Kumagai and Oba's point charges (Phys. Rev. B 89, 195205) in the crystal's calculated static permittivity. Bader charges are from critic2, with the smooth valence density summed in the whole density's basins, so they can differ from all-electron ones. The warm-ups start from neutral atoms' density, which in a charged cell draws a harmless warning from VASP's mixer (BRMIX).", "definitions": "A positive shift is to a higher binding energy. It's that between two peaks of one sample, with one Fermi level, in the limit of few defects. A defect that moves the Fermi level also moves all the peaks together, which isn't counted. A charged defect's own potential is counted, with no screening by free carriers or by a nearby defect of the other sign. The initial-state part is from the Kohn–Sham core level in the ground state, and the screening part is the rest, which is negative where the electrons screen the hole better than at the reference. The final state is the one that an SCF with a closed shell reached, and there are no satellites, widths or intensities. Few atoms lie beside a dilute defect, so a shift doesn't show that its peak could be seen. A small v is a vacancy.", "lab_check": "This method missed its lab check, whose mark was a mean miss of 25%. On 36 shifts of a host's atom with one or two known bonds changed, r²SCAN's mean miss was 0.63 eV, or 56% of the measured shifts' mean size (59% in HSE06 and 52% in PBEsol). Of the 34 that were measured at 0.3 eV or more, it gave 33 the right sign and 1 almost no shift, but it gave the smaller shift of Si–H in silicon the wrong sign. All are lines of O, C, Si, Ge or As, so no metal's line was checked, and none was measured at a lone defect in a bulk crystal. They are of the same bond at a surface, at an interface or in a film, where its strain, screening and charge differ. Our shift was too large in 13 of the 14 where our defect was charged (mostly O–H), and too small in 15 of the 22 where it was neutral. On 6 shifts between two forms of a guest, mostly in heavily doped or implanted samples, r²SCAN's mean miss was 2.55 eV (89%), with every sign right. Most of that miss is from two shifts in SiO₂ between forms of opposite charge, which it made about 2.5 times too large.", "known_error": "In our tests in r²SCAN, a cell about twice as large moved 35 shifts at 16 charged defects by a mean 0.02 eV (1.5% of their mean size) and at most 0.08, and 12 shifts at 6 neutral ones by a mean 0.04 eV (6%) and at most 0.15, at a deep defect in silicon. A cutoff of 600 eV with harder PAW files for the light elements moved 20 shifts by a mean 0.01 eV (0.7%). Like atoms' core levels in the perfect cells differ by up to 0.04 eV, and mostly by under 0.01, so a shift of under 0.1 eV means little. Searching 61 defects again, with three times the random moves, found a lower state at 7 of their 183 stable charges (4%).", "notes": ["H has no core level."], "lines": [{"line": "C 1s", "atom": "C2", "which": "the defect's own C", "neighbours_in_r²SCAN": "1 H at 1.09 Å and 3 N at 1.48 Å", "Bader_charge_in_r²SCAN_e": 1.04, "against": "the line of C_N(-1) in the same crystal", "shift_eV": {"r²SCAN": 8.02, "HSE06": 8.08, "PBEsol": 7.63}, "agreement_between_methods": "The three methods agree on the sign. They span 0.45 eV, or 6% of their mean size.", "parts_in_r²SCAN_eV": {"initial_state": 7.61, "screening": 0.41}, "alignment_and_images_included_in_r²SCAN_eV": 0.7, "reference_sites_in_r²SCAN": [{"neighbours": "3 B at 1.46 Å", "Bader_charge_e": -2.5}]}, {"line": "N 1s", "atom": "N3", "which": "the N whose bonds the defect changes most, or one of several such, which is on or near a site of its own, 1.5 Å from the nearest part of the defect", "neighbours_in_r²SCAN": "2 B at 1.44 Å and 1 C at 1.48 Å", "Bader_charge_in_r²SCAN_e": -1.84, "against": "the line of N in the perfect crystal", "shift_eV": {"r²SCAN": 0.41, "HSE06": 0.42, "PBEsol": 0.43}, "agreement_between_methods": "The three methods agree on the sign. They span 0.02 eV, or 5% of their mean size.", "parts_in_r²SCAN_eV": {"initial_state": 0.53, "screening": -0.12}, "alignment_and_images_included_in_r²SCAN_eV": 0.01, "reference_sites_in_r²SCAN": [{"neighbours": "3 B at 1.45 Å", "Bader_charge_e": -2.22}]}], "structure_in_r²SCAN": {"shape": "One H lies between the sites, with 1 C at 1.09 Å and 4 N at 2.05 to 2.13 Å. One C lies 0.33 Å from a 3-fold site of B, with 1 H at 1.09 Å and 3 N at 1.48 Å. Those two atoms are 1.09 Å apart.", "largest_force_eV_per_Å": 0.02, "triplet_above_the_closed_shell_at_this_structure_and_k_point_eV": 4.96, "nearest_and_most_shifted_atoms": {"columns": "atom, x, y and z (Å from the defect's middle), Bader charge (e), and initial-state shift (eV; B 1s, C 1s and N 1s) from its own site in the perfect crystal, or for one of the defect's own atoms from its reference", "rows": ["H1 0.000 0.000 -0.544 +0.06 –", "C2 0.000 0.000 0.544 +1.04 +7.61", "N3 -1.231 0.712 0.938 -1.84 +0.53", "N4 1.231 0.711 0.938 -1.84 +0.53", "N5 0.000 -1.421 0.941 -1.84 +0.52", "N6 0.005 0.022 -2.678 -2.21 +0.08", "B7 0.004 -1.426 -2.608 +2.22 +0.07", "B8 -2.486 -0.001 0.914 +2.22 +0.03", "B9 2.487 -0.002 0.915 +2.22 +0.03", "B10 -1.245 -2.153 0.915 +2.22 +0.04", "B11 1.245 -2.153 0.917 +2.22 +0.03", "B12 1.242 2.156 0.914 +2.22 +0.04", "B13 -1.241 2.156 0.915 +2.22 +0.04", "B14 -1.249 0.746 -2.608 +2.22 +0.07", "B15 1.258 0.746 -2.608 +2.22 +0.07", "N16 -2.500 -1.443 0.866 -2.22 -0.01", "N17 0.005 0.023 4.213 -2.22 -0.10"]}, "references": {"C_N(-1)": "One C lies on a 3-fold site of N, with 3 B at 1.46 Å."}, "primitive_cell_Å": ["2.5040 0.0000 0.0000", "-1.2520 2.1685 0.0000", "0.0000 0.0000 6.6610"], "supercell_matrix": [[-2, 3, -1], [-2, 3, 1], [5, 3, -1]], "nearest_image_Å": 12.8}, "run_times": ["r²SCAN relaxation in VASP, with core levels and a triplet's single point, 2 runs (168 to 169 atoms): 270 to 436 s each on 16 vCPUs (AMD EPYC).", "r²SCAN relaxation of the perfect cell in VASP, with core levels (168 atoms): 107 s on 16 vCPUs (AMD EPYC).", "r²SCAN single point in VASP, and its Bader charges in critic2, 3 runs (168 to 169 atoms): 149 to 213 s each on 16 vCPUs (AMD EPYC, Intel Xeon).", "r²SCAN single points without a core hole and with each, in VASP, from a semilocal warm-up, 3 runs (168 to 169 atoms): 329 to 498 s each on 16 vCPUs (AMD EPYC, Intel Xeon).", "HSE06 single point without a core hole, in VASP, from a semilocal warm-up, 3 runs (168 to 169 atoms): 433 to 569 s each on 16 vCPUs (AMD EPYC, Intel Xeon).", "HSE06 single point with a core hole, in VASP, from a semilocal warm-up, 4 runs (168 to 169 atoms): 423 to 465 s each on 16 vCPUs (AMD EPYC, Intel Xeon).", "PBEsol single points without a core hole and with each, in VASP, from a semilocal warm-up, 3 runs (168 to 169 atoms): 134 to 220 s each on 16 vCPUs (AMD EPYC).", "PBEsol single point without a core hole, in VASP, from a semilocal warm-up (168 atoms): 57 s on 16 vCPUs (AMD EPYC)."]}